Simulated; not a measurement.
{"material": "amorphous SiO₂/largely crystalline HfO₂ with an oxide layer of 75% Ti and 25% Y", "family": "dipole layers between amorphous silica and largely crystalline hafnia", "design": {"dopant": "Ti", "codopant": "Y", "share": 25}, "added_cations_1e14_per_cm2": {"Ti": 5.44, "Y": 1.81}, "method": "Learned potentials made this structure. NEP89 quenched the two films, and PET-MAD relaxed them, and then, with every mass set to 25 u, melted the middle of the stack at 5000 K, held it at 3200 K for 4.5 ps, cooled it to 1400 K in 9 ps and then to 100 K, and relaxed it. r²SCAN at 500 eV (PAW, Γ point, dipole correction) then relaxed it for up to 12 steps, towards 0.12 eV/Å. Atoms tagged 0 stayed where the potentials put them, and those tagged 2 moved as one body. The undoped stacks' and crystalline oxides' values were calculated beforehand in the DFT code, with the same PAW files. A threshold shift is the vacuum step of a blank, which is the same stack with a layer of HfO₂, less this stack's.", "check_against_measurements": "This method missed its check: for six elements, differences between mean shifts were 0.32 V off, where 0.25 was allowed and predicting no change gives 0.44. That supports a large change's direction, and not its size. The other quantities are unchecked. Measured with Ti alone, in other stacks: about +0.25 V for 1 nm of its oxide (Maeng et al., Applied Physics Letters 96, 082905, 2010). Measured with Y alone, in other stacks: −0.14 V for 0.1 nm of its oxide, and −0.22 V for 0.7 nm (Zheng et al., IEEE Transactions on Electron Devices, 2022).", "limits": "There is no silicon channel, gate metal or fixed charge, and the layer was put at the interface by hand. The potentials have no explicit long-range electrostatics. PET-MAD's energies favour large dipoles more than r²SCAN's do, so it probably exaggerates differences between layers. The slab's free faces can set its gap. The melt's height is fixed by an assumed volume for each oxide, which the added thickness mostly repeats.", "note": "This is one small glass. Its step scatters from glass to glass by 0.6 to 1.2 V, depending on the layer, so only the mean of many is a prediction. A state's shares are as the DFT code divides it among the atoms, and another division would give other shares.", "zero_of_the_shifts": "The blank only adds HfO₂ to HfO₂, which should shift nothing, yet its vacuum step lies 0.26 ± 0.05 V from that of the stack with no layer, for an unknown cause. So the zero of these shifts is unsure by about that much, and those from the blank were mostly more negative than the measured ones. This layer's mean shift is negative from the blank and positive from the stack with no layer, so the calculation doesn't show which way it moves a threshold.", "threshold_shift_of_all_cells_V": {"mean": -0.105, "standard_error": 0.063, "cells": 127, "mean_from_the_stack_with_no_layer": 0.158}, "r2SCAN": {"vacuum_step_hafnia_less_silica_eV": 0.077, "slab_gap_eV": 2.527, "highest_filled_state_shares": {"O": 0.96, "Si": 0.0, "Hf": 0.04, "Y": 0.0, "Ti": 0.0}, "lowest_empty_state_shares": {"O": 0.2, "Si": 0.02, "Hf": 0.0, "Y": 0.0, "Ti": 0.77}, "threshold_shift_V": -1.627, "largest_force_left_eV_per_angstrom": 0.074, "dopants": {"Ti": {"effective_coordination_number": 4.3, "oxygen_bond_angstrom": 1.866, "share_of_its_oxygens_on_Si": 0.41, "share_of_its_oxygens_on_Hf": 0.63}, "Y": {"effective_coordination_number": 5.54, "oxygen_bond_angstrom": 2.294, "share_of_its_oxygens_on_Si": 0.33, "share_of_its_oxygens_on_Hf": 0.75}}, "Si_O_Si_bridges": 39, "oxygens_on_one_Si": 18, "O_O_bonds": 0}, "structure_from_the_learned_potentials": {"cell_angstrom": [10.5, 10.5, 29.0], "elements": "O O Si O O O O O O O Si O O O Si Si O O Si Si O O Si Si O O Si O Si Si O Si Si Si Si Si O Si Si O Si O Si O O O O O Si O O O O O O Si O O O O O O O Si O O Si O O O O O Hf O O Hf O O O O O Hf Hf Hf O Hf O O O O Hf O O O Hf O O Hf Hf O O O O O O O Hf O O O Hf Hf Hf O O O O O O O O Hf O O O Hf Hf Hf O Hf O Hf O O Hf O O O O Hf Hf Hf O O Y O O O O O Ti O Ti O Ti O O Y O Ti O O O Ti Ti O O", "tags": "01011101001011010000100101111100011100000000010100001111011111011111100021121221221111222221221111221121121221112112212122112112122221121122122111111111111111111111111", "positions_angstrom": [[8.918, 8.432, 8.289], [0.636, 0.072, 10.604], [9.775, 1.052, 7.055], [7.995, 10.093, 10.031], [9.532, 7.894, 10.676], [6.274, 4.277, 10.135], [4.837, 8.443, 7.887], [0.42, 5.656, 11.298], [6.283, 1.078, 8.503], [0.777, 1.049, 6.468], [1.088, 2.939, 14.146], [5.702, 6.305, 5.458], [0.963, 1.434, 13.53], [4.698, 6.75, 9.876], [7.134, 6.383, 6.331], [1.992, 9.732, 10.873], [3.78, 4.45, 5.204], [2.109, 9.531, 5.343], [1.842, 8.138, 6.184], [5.511, 2.351, 7.857], [5.129, 1.012, 13.455], [2.535, 3.349, 7.157], [4.111, 5.93, 5.854], [7.793, 3.735, 10.227], [6.579, 3.515, 7.634], [1.527, 8.237, 11.389], [0.425, 1.505, 9.86], [2.667, 4.623, 17.644], [0.189, 7.27, 11.596], [8.341, 8.532, 9.813], [4.159, 5.885, 7.478], [8.142, 3.76, 7.356], [2.794, 3.078, 8.726], [0.961, 10.082, 18.745], [4.049, 4.016, 13.731], [10.246, 4.19, 11.655], [8.94, 2.442, 6.756], [2.239, 0.499, 6.041], [9.228, 8.556, 6.698], [8.087, 7.658, 5.929], [5.133, 6.892, 8.321], [8.111, 5.044, 6.331], [3.501, 2.99, 5.893], [4.367, 2.756, 8.926], [4.866, 2.257, 6.383], [0.088, 2.826, 10.781], [2.849, 6.98, 5.535], [5.465, 5.947, 11.958], [3.508, 9.333, 8.216], [3.264, 0.193, 7.322], [6.653, 6.576, 7.873], [2.259, 8.384, 7.753], [6.974, 7.793, 10.403], [0.117, 3.892, 13.232], [2.37, 0.997, 15.526], [1.673, 0.166, 14.299], [0.204, 7.961, 6.241], [2.896, 4.373, 9.761], [7.697, 2.127, 10.453], [4.963, 8.49, 12.175], [5.657, 0.39, 10.89], [0.693, 3.18, 15.743], [8.663, 4.085, 8.867], [6.918, 0.789, 9.98], [3.186, 9.511, 9.766], [8.639, 4.373, 11.459], [5.626, 7.339, 11.197], [1.838, 1.895, 9.191], [6.2, 7.264, 14.905], [9.102, 10.183, 6.446], [2.8, 1.732, 5.11], [9.939, 0.973, 8.675], [10.304, 7.925, 23.463], [5.042, 10.431, 20.279], [6.879, 10.333, 18.073], [6.804, 2.678, 23.465], [1.363, 5.272, 20.28], [1.557, 3.971, 23.837], [3.304, 1.202, 22.076], [4.505, 1.415, 16.729], [10.302, 9.177, 21.879], [3.304, 2.676, 23.463], [5.13, 1.149, 18.658], [7.042, 8.652, 16.098], [1.029, 8.426, 18.612], [5.098, 6.451, 18.52], [8.554, 1.532, 23.89], [3.304, 6.453, 22.078], [6.805, 6.452, 22.077], [8.552, 9.221, 23.837], [8.554, 5.34, 22.365], [5.785, 4.757, 17.509], [10.305, 6.455, 22.074], [1.553, 1.53, 23.888], [2.089, 6.704, 17.262], [7.302, 2.238, 16.249], [1.929, 0.446, 17.74], [10.255, 6.928, 19.766], [3.304, 7.926, 23.465], [5.054, 1.53, 23.889], [10.034, 0.162, 18.328], [1.755, 10.25, 20.177], [10.303, 1.204, 22.077], [4.23, 6.567, 16.588], [6.656, 2.429, 18.788], [5.055, 6.78, 23.889], [2.133, 2.468, 17.277], [6.803, 9.176, 21.881], [10.303, 3.927, 21.883], [4.1, 9.757, 18.157], [6.968, 8.938, 19.688], [5.724, 5.393, 15.558], [6.805, 7.925, 23.464], [8.182, 10.496, 20.283], [7.406, 10.32, 15.137], [5.05, 3.971, 23.838], [8.55, 3.972, 23.839], [5.274, 3.509, 14.703], [6.804, 1.203, 22.078], [9.047, 2.44, 20.188], [8.556, 6.78, 23.89], [5.054, 0.09, 22.364], [2.838, 0.298, 11.758], [3.57, 2.418, 18.95], [3.304, 3.926, 21.88], [3.015, 4.213, 19.679], [8.418, 1.174, 18.776], [1.553, 0.09, 22.362], [4.739, 5.116, 20.036], [5.054, 5.34, 22.365], [5.053, 9.22, 23.838], [8.552, 0.091, 22.364], [6.804, 3.925, 21.882], [3.168, 7.09, 18.949], [3.511, 8.906, 19.866], [1.552, 9.221, 23.836], [0.44, 9.693, 14.715], [8.646, 7.926, 19.651], [3.304, 9.175, 21.88], [10.304, 2.676, 23.465], [5.938, 1.117, 15.25], [1.553, 5.341, 22.365], [1.553, 6.78, 23.89], [0.203, 6.035, 18.001], [9.848, 4.989, 16.268], [5.261, 7.847, 20.069], [9.048, 3.628, 17.922], [2.62, 3.413, 14.128], [4.059, 5.594, 14.167], [4.232, 3.692, 12.152], [7.294, 3.606, 17.362], [1.019, 2.965, 18.825], [3.376, 10.09, 16.477], [7.711, 4.903, 15.891], [10.05, 3.78, 19.801], [2.563, 8.478, 16.258], [8.892, 7.818, 15.78], [4.038, 7.834, 14.47], [2.913, 9.669, 13.892], [4.594, 4.676, 10.698], [6.585, 7.694, 17.875], [9.033, 5.328, 20.14], [5.023, 9.585, 15.642], [10.393, 7.971, 14.829], [4.544, 10.41, 12.219], [10.195, 7.39, 13.133], [0.902, 6.545, 15.518]]}, "structure_after_r2SCAN": {"cell_angstrom": [10.5, 10.5, 29.0], "elements": "O O Si O O O O O O O Si O O O Si Si O O Si Si O O Si Si O O Si O Si Si O Si Si Si Si Si O Si Si O Si O Si O O O O O Si O O O O O O Si O O O O O O O Si O O Si O O O O O Hf O O Hf O O O O O Hf Hf Hf O Hf O O O O Hf O O O Hf O O Hf Hf O O O O O O O Hf O O O Hf Hf Hf O O O O O O O O Hf O O O Hf Hf Hf O Hf O Hf O O Hf O O O O Hf Hf Hf O O Y O O O O O Ti O Ti O Ti O O Y O Ti O O O Ti Ti O O", "tags": "01011101001011010000100101111100011100000000010100001111011111011111100021121221221111222221221111221121121221112112212122112112122221121122122111111111111111111111111", "positions_angstrom": [[8.918, 8.432, 8.289], [0.717, 0.007, 10.578], [9.775, 1.052, 7.055], [7.964, 10.003, 10.047], [9.571, 7.787, 10.696], [6.324, 4.229, 10.172], [4.837, 8.443, 7.887], [0.452, 5.519, 11.392], [6.283, 1.078, 8.503], [0.777, 1.049, 6.468], [1.1, 2.566, 14.188], [5.702, 6.305, 5.458], [0.923, 1.002, 13.739], [4.734, 6.708, 9.868], [7.134, 6.383, 6.331], [2.033, 9.629, 10.92], [3.78, 4.45, 5.204], [2.109, 9.531, 5.343], [1.842, 8.138, 6.184], [5.511, 2.351, 7.857], [5.385, 0.541, 13.584], [2.535, 3.349, 7.157], [4.111, 5.93, 5.854], [7.838, 3.675, 10.247], [6.579, 3.515, 7.634], [1.552, 8.116, 11.356], [0.475, 1.436, 9.846], [2.754, 3.959, 17.771], [0.228, 7.148, 11.635], [8.38, 8.45, 9.837], [4.159, 5.885, 7.478], [8.142, 3.76, 7.356], [2.794, 3.078, 8.726], [1.154, 9.515, 18.844], [4.051, 3.664, 13.737], [10.294, 4.035, 11.73], [8.94, 2.442, 6.756], [2.239, 0.499, 6.041], [9.228, 8.556, 6.698], [8.087, 7.658, 5.929], [5.133, 6.892, 8.321], [8.111, 5.044, 6.331], [3.501, 2.99, 5.893], [4.367, 2.756, 8.926], [4.866, 2.257, 6.383], [0.133, 2.732, 10.775], [2.849, 6.98, 5.535], [5.383, 5.851, 11.983], [3.508, 9.333, 8.216], [3.264, 0.193, 7.322], [6.653, 6.576, 7.873], [2.259, 8.384, 7.753], [7.043, 7.645, 10.419], [0.153, 3.563, 13.263], [2.526, 0.615, 15.648], [1.711, -0.237, 14.504], [0.204, 7.961, 6.241], [2.894, 4.341, 9.792], [7.74, 2.06, 10.43], [5.064, 8.361, 12.167], [5.647, 0.374, 10.873], [0.794, 2.843, 15.788], [8.663, 4.085, 8.867], [6.927, 0.741, 9.974], [3.212, 9.492, 9.775], [8.691, 4.251, 11.503], [5.672, 7.208, 11.18], [1.872, 1.856, 9.158], [6.258, 6.678, 15.013], [9.102, 10.183, 6.446], [2.8, 1.732, 5.11], [9.939, 0.973, 8.675], [10.379, 7.187, 23.582], [5.136, 9.734, 20.379], [6.996, 9.553, 18.146], [6.878, 1.94, 23.584], [1.422, 4.556, 20.397], [1.631, 3.233, 23.956], [3.378, 0.464, 22.195], [4.792, 0.718, 16.819], [10.377, 8.439, 21.998], [3.379, 1.938, 23.582], [5.204, 0.506, 18.786], [7.138, 7.961, 16.274], [1.408, 7.873, 18.738], [5.198, 5.721, 18.681], [8.629, 0.794, 24.009], [3.378, 5.715, 22.197], [6.88, 5.714, 22.196], [8.627, 8.483, 23.956], [8.629, 4.602, 22.484], [5.887, 4.062, 17.616], [10.38, 5.717, 22.193], [1.628, 0.792, 24.007], [2.251, 6.208, 17.351], [7.511, 1.654, 16.208], [2.056, -0.111, 17.8], [10.354, 6.249, 19.945], [3.379, 7.188, 23.584], [5.128, 0.792, 24.008], [10.173, -0.554, 18.446], [1.875, 9.69, 20.302], [10.378, 0.466, 22.196], [4.31, 5.901, 16.787], [6.814, 1.685, 18.771], [5.129, 6.042, 24.008], [2.158, 1.989, 17.348], [6.878, 8.438, 22.0], [10.378, 3.189, 22.002], [4.171, 9.128, 18.255], [7.038, 8.208, 19.812], [5.746, 4.825, 15.69], [6.88, 7.187, 23.583], [8.251, 9.774, 20.398], [7.651, 9.577, 15.281], [5.124, 3.233, 23.957], [8.625, 3.234, 23.958], [5.232, 3.104, 14.709], [6.879, 0.465, 22.197], [9.115, 1.748, 20.205], [8.631, 6.042, 24.009], [5.128, -0.648, 22.484], [2.881, 0.078, 11.92], [3.66, 1.782, 19.011], [3.378, 3.188, 21.999], [3.105, 3.542, 19.818], [8.507, 0.39, 18.886], [1.627, -0.647, 22.481], [4.847, 4.391, 20.189], [5.128, 4.603, 22.484], [5.128, 8.482, 23.957], [8.627, -0.647, 22.484], [6.878, 3.187, 22.001], [3.26, 6.332, 19.115], [3.547, 8.219, 19.954], [1.627, 8.483, 23.955], [0.533, 9.294, 15.096], [8.771, 7.266, 19.754], [3.379, 8.437, 21.999], [10.379, 1.938, 23.584], [6.219, 0.396, 15.371], [1.628, 4.603, 22.484], [1.627, 6.042, 24.009], [0.357, 5.564, 18.116], [9.84, 4.687, 16.386], [5.315, 7.164, 20.172], [9.139, 3.227, 17.994], [2.635, 2.957, 13.95], [4.016, 5.212, 14.23], [4.34, 3.473, 12.133], [7.435, 2.982, 17.397], [1.046, 2.295, 18.926], [3.518, 9.577, 16.577], [7.728, 4.331, 15.957], [10.12, 3.105, 19.898], [2.784, 7.918, 16.298], [8.995, 7.094, 15.907], [4.182, 7.422, 14.42], [2.9, 9.25, 14.01], [4.61, 4.541, 10.738], [6.716, 6.922, 18.017], [9.136, 4.679, 20.268], [5.179, 8.98, 15.716], [10.482, 7.562, 14.975], [4.648, 10.231, 12.228], [10.302, 7.271, 13.186], [0.982, 6.139, 15.592]]}, "run_times": ["melt and quench of 2 cells with the learned potential PET-MAD, 64 runs (167 atoms): 3,027 to 7,310 s each on 4 vCPUs (AMD EPYC, Intel Xeon).", "r²SCAN relaxation, 128 runs (167 atoms): 113 to 884 s each on 16 vCPUs (AMD EPYC, Intel Xeon).", "HSE06 single point, 4 runs (167 atoms): 478 to 940 s each on 16 vCPUs (AMD EPYC, Intel Xeon)."]}